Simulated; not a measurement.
{"formula": "RuBiAs", "space_group": "P2_1/c", "property": "optical response and colour of a metal", "method": {"name": "r²SCAN", "program": "dft", "known_error": "In our tests on 21 metals, its reflectance near 633 nm missed the measured one by 4 percentage points in the median, but by 19 to 28 in copper, TiN and AuAl₂, and in an earlier test by 38 in VN."}, "notes": ["The spectrum is that of independent particles, without local fields or spin–orbit coupling. The free electrons' damping isn't calculated, but taken as 0.1 eV. The transitions between bands are smeared by 0.1 eV, and their lifetimes, which would smooth peaks and dips, are left out.", "A reflectance is a flat surface's at normal incidence, and the colour is that of its mirror reflection in daylight. They and ε are means over polarisations. The film is free-standing and has that mean ε, and the sunlight is AM1.5G. The sphere is far smaller than the wavelength, and a value for a range is a mean over photon energy.", "The lowest plasmon is taken as the first energy at which ε₁ rises through zero with an ε₂ under 2, or under 5 if that zero is sharp. The strongest peak of energy loss can lie far higher. Over 8 eV ε₁ often grazes zero, so the plasmon can be many eV wide, and another zero could have counted. Its energy hasn't been tested against measurement."], "values": {"unscreened_plasma_energy_of_free_electrons_eV": 2.55, "least_unscreened_plasma_energy_over_polarisations_eV": 2.06, "polarisation_of_plasmon_and_onset": "in the direction in which the crystal conducts best", "lowest_plasmon_eV": 18.7, "interband_onset_eV": null, "reflectance_percent": {"450 nm": 49, "550 nm": 48, "633 nm": 49, "650 nm": 49}, "permittivity_at_633_nm": {"ε1": 9.4, "ε2": 20}, "interband_ε2": {"0.5 eV": 73, "0.75 eV": 39, "1 eV": 25, "1.25 eV": 18, "1.5 eV": 15, "2 eV": 19, "3 eV": 21, "5 eV": 10}, "colour_CIELAB": {"L*": 75, "a*": 1, "b*": -1, "C*": 2}, "sunlight_absorbed_by_an_opaque_piece_percent": 48, "daylight_through_a_10_nm_film_percent": 23, "width_of_hyperbolic_range_eV": 0.0, "absorption_of_a_small_sphere_in_water_um2_per_um3": {"400 to 700 nm": 9.4, "700 to 1350 nm": 5.6}, "mean_interband_ε2_from_800_to_2500_nm": 30}, "structure": {"cell": {"a": 6.479, "b": 6.463, "c": 6.546, "beta": 111.65}, "sites": [["Ru", "4e", 0.1991, 0.019, 0.1956], ["Bi", "4e", 0.3558, 0.6277, 0.1335], ["As", "4e", 0.1431, 0.1515, 0.8388]], "relaxed_in": "r²SCAN", "starting_structure": "a calculated one from the Alexandria database"}, "ground_state": {"method": "r²SCAN", "program": "dft", "energy_above_hull_meV_per_atom": 88, "magnetic_order": "none"}, "notes_on_the_results": {"notes": ["The free electrons' plasma energy is 2.55 eV (2.8 along b, 2.7 at 28° from a and 2.1 at 49° from c). The plasmon is given for light polarised in the direction in which the crystal conducts best. That polarisation's ε₁ first rises through zero at 1.25 eV, but with an ε₂ of 22 that is too damped to count as a plasmon. The lowest zero that is sharp, or has little loss, is the plasmon at 18.70 eV.", "Up to 8 eV, the mean ε₂ of the transitions between bands has a local peak of 23 at 3.4 eV. For light polarised in the direction in which the crystal conducts best, the ε₂ of the transitions between bands is already over 1 at 0.3 eV, the lowest energy that is looked at, so no onset is given. A clear window, in which it stays under 1 just above the plasmon, is looked for only where the plasmon lies under 5 eV.", "At 633 nm, depending on the polarisation, the reflectance runs from 46 to 54%, a contrast of 8 points.", "The absorption of a small sphere of it in water has no strong, clear peak between 0.5 and 5 eV, but rises to 50 μm² per μm³ by 5 eV. The sphere's plasmon needs ε₁ near −3.5 and a small ε₂.", "From 0.3 eV, the lowest energy that is looked at, to 1.25 eV, ε₁ is negative for one polarisation and positive for another, and that is the widest of several such stretches. But to count as hyperbolic it has to be larger in size than ε₂ in both, and no such range is 0.05 eV wide. Within that stretch it comes nearest at 1.06 eV, where ε is −6.4 + 21i at 22° from c and 5.9 + 19i at 44° from a."]}, "run_times": {"this_property": ["r²SCAN single point with independent-particle optics (12 atoms, 240 k-points, 120-point k-mesh for the optics, 187 bands, k·p interpolation between the k-points): 39 s on 16 vCPUs (AMD EPYC)."]}}